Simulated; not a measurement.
{"formula": "BaMg2Zn3", "space_group": "Cmcm", "property": "plasma frequency and Fermi velocity", "method": {"name": "r²SCAN", "program": "The DFT code and BoltzTraP2 26.3.1", "known_error": "In our tests on 28 metals, its plasma frequencies missed the measured ones by 13% in the median and were mostly too high, most of all in the magnets Fe and FeSn, at 1.7 and 2.6 times the measured."}, "notes": ["BoltzTraP2 interpolated the bands from 870 irreducible k-points. The sums over the Fermi surface are at 300 K, without spin–orbit coupling. The plasma frequency is Drude's, unscreened. All electrons are taken to have one mean free path λ, which isn't calculated. Correlations that make electrons heavier are left out."], "structure": {"cell": {"a": 11.026, "b": 8.617, "c": 5.995}, "sites": [["Ba", "4c", 0, 0.177, 0.25], ["Mg", "8e", 0.2994, 0, 0], ["Zn", "4c", 0, 0.5992, 0.25], ["Zn", "8g", 0.1773, 0.7817, 0.25]], "relaxed_in": "r²SCAN", "starting_structure": "a calculated one from the Open Quantum Materials Database"}, "values": {"plasma_frequency_eV": 3.53, "rms_fermi_velocity_1e5_m_per_s": 4.72, "resistivity_times_mean_free_path_1e-16_ohm_m2": 20.0, "lowest_plasma_frequency_eV": 3.4, "highest_plasma_frequency_eV": 3.71, "resistivity_times_mean_free_path_along_best_axis_1e-16_ohm_m2": 18.1, "resistivity_times_mean_free_path_along_worst_axis_1e-16_ohm_m2": 21.6}, "ground_state": {"method": "r²SCAN", "program": "dft", "energy_above_hull_meV_per_atom": 11, "magnetic_order": "none"}, "notes_on_the_results": {"notes": ["The plasma frequency is 3.71 eV along b, 3.46 along a and 3.40 along c, with a root mean square of 3.53. On their own k-mesh, these sums have 0.51 states per eV and atom at the Fermi level.", "The resistivity times λ is 18.1 × 10⁻¹⁶ Ω m² along b, 20.7 along c and 21.6 along a, with a harmonic mean of 20.0."]}, "run_times": {"this_property": ["r²SCAN single point with band energies, 7 runs (12 atoms, 180 k-points): from 9 s (bands at 58 k-points) to 43 s (bands at 870 k-points) on 16 vCPUs (AMD EPYC), summing to 2.4 min.", "BoltzTraP2, band interpolation and Boltzmann transport, 4 runs (12 atoms): from 4 s (6 bands, 58 irreducible k-points) to 7 s (7 bands, 870 irreducible k-points) on 4 vCPUs (Intel Xeon), summing to 20 s.", "Together these used 40 vCPU-minutes."]}}